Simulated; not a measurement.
{"formula": "Y4BiTeSe2", "space_group": "P2/m", "property": "orbital make-up of the electronic states", "method": {"name": "r²SCAN+rVV10, with Löwdin's projections of the states", "program": "our DFT code", "known_error": "In our tests on 61 crystals, our DFT code and VASP agreed within 0.05 eV on a centre and 1 point on a share nine times in ten, but another choice of orbitals often changes a share by 10 to 60% of itself, and typically moves a centre by 0.1 eV, or by 0.3 for an early metal's d and 0.7 for a metal's p."}, "notes": ["Our DFT code projects the states on free atoms' orbitals, made orthogonal by Löwdin's method, and our own script averages over energy, so counts and shares are approximate.", "A shell's centre is the mean energy of the middle 80% of its filled states, over all its element's atoms, and its marks are the means around their 10% and 90% points. Its count includes its share of the bonds, so a formally empty shell has one too.", "Energies are from the Fermi level, and states are counted down to −17 eV. A shell may have gaps between its marks, so its centre is a mean and needn't be a level. Weight in a distant band can pull a mark far out, and the centre too.", "Densities of states are of both spins, and are converged to about 5%, except beside narrow peaks and in dips. Those at the Fermi level are averaged over about 0.1 eV, so beside a steep edge they take in its tail.", "The rest of the states lies in shells that aren't named, such as most elements' outer s, or in no orbital, as between the atoms. Most metals' empty p shells aren't projected on, so their neighbours' counts and shares take in part of that weight.", "The d shell of Y is wide enough to take in part of the neighbours' states, so its weight in the filled states and at the Fermi level can be too high.", "These states are calculated without spin–orbit coupling, which would split Bi 6p, Se 4p and Te 5p."], "structure": {"cell": {"a": 7.291, "b": 4.206, "c": 7.381, "beta": 109.21}, "sites": [["Y", "2m", 0.2368, 0, 0.7203], ["Y", "2n", 0.2562, 0.5, 0.2763], ["Bi", "1a", 0, 0, 0], ["Te", "1e", 0.5, 0.5, 0], ["Se", "1f", 0, 0.5, 0.5], ["Se", "1g", 0.5, 0, 0.5]], "relaxed_in": "r²SCAN+rVV10", "starting_structure": "a calculated one from the Alexandria database"}, "values": {"filled_shells": {"Y 4d": {"electrons_per_atom": 2.2, "centre_eV": null, "lower_mark_eV": null, "upper_mark_eV": -0.4}, "Bi 6s": {"electrons_per_atom": 1.6, "centre_eV": -11.43, "lower_mark_eV": -11.6, "upper_mark_eV": -10.9}, "Bi 6p": {"electrons_per_atom": 3.9, "centre_eV": -2.78, "lower_mark_eV": -4.6, "upper_mark_eV": -1.7}, "Te 5s": {"electrons_per_atom": 1.6, "centre_eV": -12.67, "lower_mark_eV": -12.8, "upper_mark_eV": -12.2}, "Te 5p": {"electrons_per_atom": 4.6, "centre_eV": -4.29, "lower_mark_eV": -5.6, "upper_mark_eV": -2.9}, "Se 4p": {"electrons_per_atom": 4.6, "centre_eV": -5.29, "lower_mark_eV": -6.2, "upper_mark_eV": -4.2}}, "states_at_the_fermi_level_per_eV_per_atom": 0.39, "mean_states_per_eV_per_atom_in_ranges_from_the_fermi_level": {"−1.5 to 0 eV": 0.26, "−0.3 to 0 eV": 0.36, "0 to 0.3 eV": 0.38, "0 to 1.5 eV": 0.62}, "shares_at_the_fermi_level_percent": {"Y 4d": 82, "Bi 6p": 4, "Se 4p": 3, "Te 5p": 2, "the rest": 8}, "states_at_the_fermi_level_per_eV_per_atom_of_its_element": {"Y 4d": 0.64, "Bi 6s": 0.005, "Bi 6p": 0.13, "Te 5s": 0.006, "Te 5p": 0.069, "Se 4p": 0.047}}, "ground_state": {"method": "r²SCAN+rVV10", "program": "our DFT code", "energy_above_hull_meV_per_atom": 32, "magnetic_order": "none"}, "notes_on_the_results": {"notes": ["Part of Y 4d lies far down, among the s bands, which pull its lower mark down to −9.6 eV, and can pull its centre too, which comes out at −3.38 eV, so neither is given as a value.", "Within 1.5 eV of the Fermi level the density of states, per eV and atom and averaged over about 0.1 eV, is highest (0.98) at the upper end of that range. Within 1.5 eV of the Fermi level it is lowest (0.086) at −1.30 eV."]}, "run_times": {"this_property": ["Our DFT code, r²SCAN+rVV10 single point with density of states (8 atoms, 225 k-points, 1,600-point k-mesh for the density of states): 29 s on 16 vCPUs (AMD EPYC)."]}}